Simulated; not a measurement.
{"title": "Co-reactant's ligand exchange, on amorphous HfO₂ with 6.7 OH per nm²: first Hf(NMe₂)₄ binds at O–H and loses NMe₂ as HNMe₂; and in this step H₂O replaces the grafted group's NMe₂ with OH, releasing HNMe₂", "sort": "co-reactant's ligand exchange", "process": "Steps of this sort occur in a co-reactant's half-cycle of atomic layer deposition. These molecules and this surface are one of many combinations that were calculated for comparison, and need not be a working process.", "equation": "O–Hf(NMe₂)₃* + H₂O → O–Hf(NMe₂)₂(OH)* + HNMe₂", "notation": "A star marks what is bound to the surface. The atoms before a grafted atom count the surface's hydrogens that its ligands have taken, and it may be bonded to more. NMe₂ is dimethylamido.", "surface": "amorphous HfO₂ with 6.7 OH per nm², carrying the product of O–H* + Hf(NMe₂)₄ → O–Hf(NMe₂)₃* + HNMe₂. Its Hf atom is bonded to one O and one OH of the face's own", "molecules": ["Hf(NMe₂)₄, tetrakis(dimethylamido)hafnium (TDMAH)", "H₂O, water", "HNMe₂, dimethylamine"], "series": [{"series": "on several surfaces: first Hf(NMe₂)₄ binds at X–H and loses NMe₂ as HNMe₂; and in this step H₂O replaces the grafted group's NMe₂ with OH, releasing HNMe₂", "what_changes": "the surface", "here": "amorphous HfO₂ with 6.7 OH per nm²"}, {"series": "on amorphous HfO₂ with 6.7 OH per nm²: first M(NMe₂)₄ binds at O–H and loses NMe₂ as HNMe₂; and in this step H₂O replaces the grafted group's NMe₂ with OH, releasing HNMe₂", "what_changes": "the central atom M", "here": "Hf"}, {"series": "on amorphous HfO₂ with 6.7 OH per nm²: first HfL₄ binds at O–H and loses L as HL; and in this step H₂O replaces the grafted group's L with OH, releasing HL", "what_changes": "the ligand L", "here": "NMe₂"}, {"series": "on amorphous HfO₂ with 6.7 OH per nm²: first a precursor of Hf binds at O–H and loses NMe₂ as HNMe₂; and in this step H₂O replaces the grafted group's NMe₂ with OH, releasing HNMe₂", "what_changes": "the rest of the precursor", "here": "Hf(NMe₂)₄"}], "method": {"slab": "The slab was cut from a glass that the learned potential PET-MAD-S 1.6 quenched from the melt, and that r²SCAN+rVV10 relaxed to zero stress. Its lower part is held, and carries three split water molecules. That potential placed the water, and annealed the slab, and r²SCAN+rVV10 then chose among several forms. This is one patch of 1.2 nm² of one glass, whose sites differ from each other and from other patches'. For this record DFT relaxed all but the 49 held atoms of the slab's 132 (Hf₂₉C₆H₃₁N₃O₆₃), in a periodic cell of 11.05 by 10.82 Å at 92° (1.19 nm²) that is 30 Å high.", "dft": "Plane-wave PAW DFT in our DFT code, with a cutoff of 540 eV (around which the plane waves fade out), the Γ point alone, Gaussian smearing of 0.01 eV and a dipole correction. Each gas is one molecule in a box, at the same cutoff. Structures were converged on r²SCAN+rVV10's own forces, to 0.03 eV/Å unless a doubt says otherwise, by our optimiser, in which a learned potential only chooses the next point. Each energy is then a single point with a search for lower electronic states, magnetic ones included. The values in HSE06-D3(BJ), rev-vdW-DF2, RPBE and ωB97M-V are such single points on r²SCAN+rVV10's structures, and not those methods' own minima or saddles. RPBE has no dispersion term, so can put a state that dispersion binds, as it does a large adsorbed molecule, far too high.", "search": "Paths were searched with the potential PET-MAD (PET-MAD-S 1.6, learned from r²SCAN without spin), with D3(BJ) added. From 9 choices of reacting atoms it relaxed 210 poses with the bonds half made, tried to climb from 32 of them to saddles, and drove the bonds from 20 other starts, and found 34 paths, repeats included. The choices were of these sorts: at the grafted Hf, with the molecule's hydrogen going straight to the NMe₂; at the grafted Hf, with the molecule's proton passed on by an OH bonded to two Hf. A second learned potential made 163 further searches for saddles and relaxed 200 poses of the adsorbed gas. 5 of the lowest paths were then tried in DFT. The record gives one that runs downhill from the gas if there is one, and otherwise the lowest, preferring those without side reactions. Each saddle has a negative curvature in DFT, and was followed down on both sides. A lower path, or another reaction altogether, may exist. Any barrier between the gas and the path's start wasn't searched for in DFT.", "zero_point_terms": "They are harmonic, from the vibrations of 18 atoms at and around the reacting bonds, with all the others held. Each is for r²SCAN+rVV10's own states, and needn't suit a method whose value is between others.", "warnings": "The optimiser's points go through the program's interface for dynamics, which can warn of a trajectory's energy whenever the search jumps to an unrelated structure. A real change of electronic state at a given structure shows against its single point, and is then listed as a doubt."}, "known_errors": ["This sort of step missed our check against measurements. Against 4 measured apparent activation energies, of silanes with silica's OH and of water with Al–CH₃, with zero-point terms added, r²SCAN+rVV10 was off by 0.27 eV on average (31% of their mean size), and too low in 2. On the same structures the error was 0.26 eV (30%) in HSE06-D3(BJ), 0.28 eV (33%) in rev-vdW-DF2, 0.48 eV (56%) in RPBE. Of 5 differences over 0.3 eV between those cases, r²SCAN+rVV10 had the right sign in 3, and was off by 0.45 eV (55%) on average. One reference was measured in supercritical CO₂, and one is our slope through two measured rates. No barrier of a metal precursor, or on a nitride, was checked. As a rough test of energies, one molecule's ligand exchanges in r²SCAN+rVV10 released this share of a whole cycle's measured heat, which includes the film's condensation: 72% for Al₂O₃.", "In 97 random steps of this kind, searched with one potential, a second search with twice the tries found a path more than 0.1 eV lower, or one with no barrier, in 16, where barriers averaged 0.9 eV. Three slower ones hadn't ended, and neither search can find a mechanism that wasn't among its routes.", "On our structures, mostly of non-metals, VASP's single points repeated 133 of r²SCAN+rVV10's barriers to 0.008 eV on average (1% of their mean size), and 159 reaction energies to 0.012 eV (1%). A finer k-mesh moved such values by under 0.01 eV on average (under 1%), and by 0.17 eV at most.", "Energies are electronic ones, extrapolated to no smearing, with no zero-point, thermal or entropy terms and no spin–orbit coupling. They hold for this slab and coverage, and the slab's size wasn't varied for this case."], "doubts": ["Some of these results are doubtful; see the notes after them."], "reacting_bonds": {"site_and_mechanism": "at the grafted Hf, with the molecule's hydrogen going straight to the NMe₂", "bonds_to_form": ["H134–N125", "Hf105–O133"], "bonds_to_break": ["O133–H134"], "bonds_free_to_break_or_stay": ["Hf105–N125"]}, "outcome": "One saddle was found on the path. The path's largest rise is from the path's end to the products apart.", "values": [{"quantity": "barrier", "definition": "The energy of the saddle less that of the adsorbed complex. The path itself starts 0.22 eV above the latter, and no barrier between those two was calculated. In RPBE, another of the path's saddles or minima gives a larger value, which is the one given.", "eV": {"r²SCAN+rVV10": 0.25, "HSE06-D3(BJ)": 0.24, "rev-vdW-DF2": 0.12, "RPBE": 0.06, "ωB97M-V": 0.41}, "agreement": "The slab's 4 methods with dispersion span 0.29 eV, or 116% of r²SCAN+rVV10's value.", "zero_point_term_to_add_eV": {"r²SCAN+rVV10": -0.11}}, {"quantity": "saddle's energy from the gas", "definition": "The energy of the saddle less that of the reactants apart. It's negative where the saddle lies below the gas's level.", "eV": {"r²SCAN+rVV10": -0.62, "HSE06-D3(BJ)": -0.54, "rev-vdW-DF2": -0.6, "RPBE": -0.33, "ωB97M-V": -0.47}, "agreement": "The slab's 4 methods with dispersion agree on the sign, and span 0.15 eV, or 24% of r²SCAN+rVV10's value. RPBE, without dispersion, has the same sign as r²SCAN+rVV10.", "zero_point_term_to_add_eV": {"r²SCAN+rVV10": -0.01}}, {"quantity": "reverse barrier", "definition": "The energy of the saddle less that of the path's end.", "eV": {"r²SCAN+rVV10": 0.83, "HSE06-D3(BJ)": 0.8, "rev-vdW-DF2": 0.68, "RPBE": 0.55, "ωB97M-V": 1.07}, "agreement": "The slab's 4 methods with dispersion span 0.39 eV, or 47% of r²SCAN+rVV10's value.", "zero_point_term_to_add_eV": {"r²SCAN+rVV10": -0.16}}, {"quantity": "largest rise", "definition": "Each method's own largest rise from one state to a later one, between the reactants and the products, among the states that it calculated. In r²SCAN+rVV10 it's from the path's end to the products apart.", "eV": {"r²SCAN+rVV10": 0.57, "HSE06-D3(BJ)": 0.54, "rev-vdW-DF2": 0.44, "RPBE": 0.06, "ωB97M-V": 0.66}, "agreement": "The slab's 4 methods with dispersion span 0.22 eV, or 39% of r²SCAN+rVV10's value.", "zero_point_term_to_add_eV": {"r²SCAN+rVV10": -0.07}}, {"quantity": "adsorption energy", "definition": "The energy of the adsorbed complex less that of the reactants apart. It's negative where the gas binds, before it reacts. Only places near the reacting sites were searched.", "eV": {"r²SCAN+rVV10": -0.87, "HSE06-D3(BJ)": -0.78, "rev-vdW-DF2": -0.73, "RPBE": -0.21, "ωB97M-V": -0.88}, "agreement": "The slab's 4 methods with dispersion agree on the sign, and span 0.15 eV, or 17% of r²SCAN+rVV10's value. RPBE, without dispersion, has the same sign as r²SCAN+rVV10.", "zero_point_term_to_add_eV": {"r²SCAN+rVV10": 0.11}}, {"quantity": "reaction energy", "definition": "The energy of the products apart less that of the reactants apart. It's negative where the step releases energy. The surface after was relaxed from this path's end, and may not be in its lowest form.", "eV": {"r²SCAN+rVV10": -0.87, "HSE06-D3(BJ)": -0.8, "rev-vdW-DF2": -0.84, "RPBE": -1.14, "ωB97M-V": -0.88}, "agreement": "The slab's 4 methods with dispersion agree on the sign, and span 0.08 eV, or 9% of r²SCAN+rVV10's value. RPBE, without dispersion, has the same sign as r²SCAN+rVV10.", "zero_point_term_to_add_eV": {"r²SCAN+rVV10": 0.08}}, {"quantity": "reaction energy before anything leaves", "definition": "The energy of the path's end less that of the reactants apart.", "eV": {"r²SCAN+rVV10": -1.44, "HSE06-D3(BJ)": -1.34, "rev-vdW-DF2": -1.28, "RPBE": -0.88, "ωB97M-V": -1.53}, "agreement": "The slab's 4 methods with dispersion agree on the sign, and span 0.25 eV, or 17% of r²SCAN+rVV10's value. RPBE, without dispersion, has the same sign as r²SCAN+rVV10.", "zero_point_term_to_add_eV": {"r²SCAN+rVV10": 0.15}}, {"quantity": "desorption energy of what leaves", "definition": "The energy of the products apart less that of the path's end. It includes the surface's relaxation afterwards, and no barrier to it was searched for.", "eV": {"r²SCAN+rVV10": 0.57, "HSE06-D3(BJ)": 0.54, "rev-vdW-DF2": 0.44, "RPBE": -0.26, "ωB97M-V": 0.66}, "agreement": "The slab's 4 methods with dispersion agree on the sign, and span 0.22 eV, or 39% of r²SCAN+rVV10's value. RPBE, without dispersion, has the opposite sign to r²SCAN+rVV10.", "zero_point_term_to_add_eV": {"r²SCAN+rVV10": -0.07}}], "rate_constants": {"about": "log₁₀ of rates in s⁻¹ over one saddle at one site, by harmonic transition-state theory. Each takes its method's energies, and r²SCAN+rVV10's quantum vibrations of the atoms that the zero-point terms cover, with those under 50 cm⁻¹ raised to that. The spread is that of the methods with dispersion. It isn't the whole error, since tunnelling, other paths, anharmonic motion and the other atoms' entropy are left out. None is given where a barrier is too low for the theory, or from a molecule that the method binds by under 3kT. They haven't been checked against measurements, and aren't rates of growth or etching.", "tables": [{"of": "From the adsorbed complex over the saddle. The molecule can desorb instead, so this doesn't rank gases by how readily they react. In RPBE another saddle or minimum gives a larger rise, so there the step is probably slower. Another stretch of the step rises by more than this barrier, so the whole step can be slower.", "rates": [{"celsius": 100, "log10_per_second": {"r²SCAN+rVV10": 10.7, "HSE06-D3(BJ)": 10.9, "rev-vdW-DF2": null, "RPBE": null, "ωB97M-V": 8.5}}, {"celsius": 200, "log10_per_second": {"r²SCAN+rVV10": 11.1, "HSE06-D3(BJ)": 11.3, "rev-vdW-DF2": null, "RPBE": null, "ωB97M-V": 9.4}}, {"celsius": 300, "log10_per_second": {"r²SCAN+rVV10": 11.4, "HSE06-D3(BJ)": 11.5, "rev-vdW-DF2": null, "RPBE": null, "ωB97M-V": 10.0}}, {"celsius": 400, "log10_per_second": {"r²SCAN+rVV10": 11.5, "HSE06-D3(BJ)": 11.7, "rev-vdW-DF2": null, "RPBE": null, "ωB97M-V": 10.4}}]}, {"of": "Backwards from the path's end over the saddle. The molecule can desorb instead, so this doesn't rank gases by how readily they react.", "rates": [{"celsius": 100, "log10_per_second": {"r²SCAN+rVV10": 3.7, "HSE06-D3(BJ)": 4.0, "rev-vdW-DF2": 5.6, "RPBE": null, "ωB97M-V": 0.4}, "spread_in_decades": 5.2}, {"celsius": 200, "log10_per_second": {"r²SCAN+rVV10": 5.6, "HSE06-D3(BJ)": 5.9, "rev-vdW-DF2": 7.2, "RPBE": null, "ωB97M-V": 3.1}, "spread_in_decades": 4.1}, {"celsius": 300, "log10_per_second": {"r²SCAN+rVV10": 6.9, "HSE06-D3(BJ)": 7.2, "rev-vdW-DF2": 8.2, "RPBE": null, "ωB97M-V": 4.8}, "spread_in_decades": 3.4}, {"celsius": 400, "log10_per_second": {"r²SCAN+rVV10": 7.8, "HSE06-D3(BJ)": 8.0, "rev-vdW-DF2": 8.9, "RPBE": null, "ωB97M-V": 6.0}, "spread_in_decades": 2.9}]}]}, "notes": ["Where two minima follow each other on the path, the saddle between them wasn't located. They can differ in conformation or in bonding.", "A separate search over sites and conformers found no product of this equation alone that lies more than 0.05 eV below this path's."], "states": {"about": "All of these are r²SCAN+rVV10's, unless a key names another method. An atom's number is its place in the cell, and a bonded neighbour is any atom within about 1.3 times the sum of the covalent radii, which at a saddle can be a mere contact. Energies count from the surface before the step, with any arriving gas far away. An imaginary wavenumber is from DFT's curvature along a direction that the optimiser's model gave, so its size is a lower limit. Stiff vibrations are the harmonic ones above 1300 cm⁻¹, of the atoms around the reacting bonds alone. A slab's gap and edges are those of the whole thin slab at its k-points, surface states and underside included, so they aren't the material's own. Where a molecule has no bound empty level, its LUMO is a state of its box. The dipole is the whole cell's, and is positive where its positive end is on top.", "in_order": [{"state": "the surface before the step", "is": "a minimum", "lengths_Å": {"Hf105–N125": 2.15}, "bonded_neighbours_Å": {"Hf105": "O103 1.88, O100 2.22, N107 2.04, N125 2.15, N116 2.25", "N125": "C126 1.45, C124 1.46, Hf105 2.15"}, "bader_charges_e": {"Hf105": 2.52, "N125": -1.24}, "gap_eV": {"r²SCAN+rVV10": 3.3, "HSE06-D3(BJ)": 4.25}, "band_edges_from_the_vacuum_eV": {"r²SCAN+rVV10": {"highest_filled": -4.66, "lowest_empty": -1.37}, "HSE06-D3(BJ)": {"highest_filled": -5.28, "lowest_empty": -1.03}}, "dipole_e_Å": 0.47}, {"state": "the arriving gas", "is": "a molecule of H₂O", "lengths_Å": {"O133–H134": 0.96}, "stiff_vibrations_per_cm": [1642, 3811, 3913], "bonded_neighbours_Å": {"O133": "H134 0.96, H135 0.96", "H134": "O133 0.96"}, "bader_charges_e": {"O133": -1.13, "H134": 0.57}, "homo_lumo_gap_eV": {"r²SCAN+rVV10": 7.22, "HSE06-D3(BJ)": 7.97}}, {"state": "the adsorbed complex", "is": "a minimum off the path, the lowest that was found with the gas whole, which may lie at another site", "energy_eV": -0.87, "lengths_Å": {"O133–H134": 0.97, "O133–Hf73": 2.41, "H134–Hf73": 2.79}, "bonded_neighbours_Å": {"Hf73": "O59 1.99, O63 2.07, O76 2.08, O77 2.10, O66 2.21, O67 2.27, O133 2.41", "O133": "H135 0.97, H134 0.97, Hf73 2.41", "H134": "O133 0.97"}, "bader_charges_e": {"Hf73": 2.7, "O133": -1.19, "H134": 0.61, "sum over the atoms from the gas": 0.03}, "gap_eV": {"r²SCAN+rVV10": 3.24, "HSE06-D3(BJ)": 4.11}, "dipole_e_Å": 0.49, "other_bonds_since_the_reactants": "Hf73–O133 formed"}, {"state": "the path's start", "is": "a minimum", "energy_eV": -0.65, "lengths_Å": {"H134–N125": 1.62, "Hf105–O133": 3.71, "O133–H134": 1.04, "Hf105–N125": 2.14}, "bonded_neighbours_Å": {"Hf105": "O103 1.89, O100 2.28, N107 2.06, N125 2.14, N116 2.19, C117 2.86", "N125": "C126 1.45, C124 1.46, Hf105 2.14", "O133": "H135 0.96, H134 1.04", "H134": "O133 1.04"}, "bader_charges_e": {"Hf105": 2.52, "N125": -1.25, "O133": -1.22, "H134": 0.6, "sum over the atoms from the gas": -0.04}, "gap_eV": {"r²SCAN+rVV10": 3.54, "HSE06-D3(BJ)": 4.37}, "dipole_e_Å": 0.64}, {"state": "the saddle", "is": "a saddle", "energy_eV": -0.62, "lengths_Å": {"H134–N125": 1.31, "Hf105–O133": 3.61, "O133–H134": 1.2, "Hf105–N125": 2.2}, "angles_deg": {"O133–H134–N125": 176, "Hf105–N125–H134": 101, "H134–O133–Hf105": 37, "N125–Hf105–O133": 43}, "imaginary_wavenumber_per_cm": 508, "bonded_neighbours_Å": {"Hf105": "O103 1.87, O100 2.25, N107 2.06, N116 2.18, N125 2.20, C117 2.85", "N125": "H134 1.31, C126 1.46, C124 1.47, Hf105 2.20", "O133": "H135 0.96, H134 1.20", "H134": "O133 1.20, N125 1.31"}, "bader_charges_e": {"Hf105": 2.52, "N125": -1.24, "O133": -1.22, "H134": 0.56}, "gap_eV": {"r²SCAN+rVV10": 3.76, "HSE06-D3(BJ)": 4.58}, "dipole_e_Å": 0.73}, {"state": "intermediate 1", "is": "a minimum", "energy_eV": -0.7, "lengths_Å": {"H134–N125": 1.07, "Hf105–O133": 3.56, "O133–H134": 1.58, "Hf105–N125": 2.29}}, {"state": "the path's end", "is": "a minimum", "energy_eV": -1.44, "lengths_Å": {"H134–N125": 1.02, "Hf105–O133": 2.1, "O133–H134": 2.47, "Hf105–N125": 2.6}, "bonded_neighbours_Å": {"Hf105": "O103 1.90, O133 2.10, O100 2.25, N107 2.07, N116 2.28, N125 2.60", "N125": "H134 1.02, C126 1.47, C124 1.47, Hf105 2.60", "O133": "H135 0.96, Hf105 2.10", "H134": "N125 1.02"}, "bader_charges_e": {"Hf105": 2.6, "N125": -1.09, "O133": -1.27, "H134": 0.39}, "gap_eV": {"r²SCAN+rVV10": 3.68, "HSE06-D3(BJ)": 4.5}, "dipole_e_Å": 0.69}, {"state": "the surface after the step", "is": "a minimum", "lengths_Å": {"Hf105–O133": 2.1}, "stiff_vibrations_per_cm": [3696, 3835], "bonded_neighbours_Å": {"Hf105": "O103 1.89, O133 2.10, O100 2.18, N107 2.04, N116 2.23", "O133": "H135 0.96, Hf105 2.10"}, "bader_charges_e": {"Hf105": 2.56, "O133": -1.28}, "gap_eV": {"r²SCAN+rVV10": 3.74, "HSE06-D3(BJ)": 4.7}, "band_edges_from_the_vacuum_eV": {"r²SCAN+rVV10": {"highest_filled": -5.02, "lowest_empty": -1.29}, "HSE06-D3(BJ)": {"highest_filled": -5.65, "lowest_empty": -0.94}}, "dipole_e_Å": 0.52}, {"state": "the leaving gas", "is": "a molecule of C₂H₇N", "lengths_Å": {"H134–N125": 1.01}, "bonded_neighbours_Å": {"N125": "H134 1.01, C124 1.45, C126 1.45", "H134": "N125 1.01"}, "bader_charges_e": {"N125": -1.03, "H134": 0.34}, "homo_lumo_gap_eV": {"r²SCAN+rVV10": 5.14, "HSE06-D3(BJ)": 5.6}}]}, "structures": {"about": "Positions in Å of the reacting groups and the atoms that hold them, with the vacuum along +z. The slab is periodic in its plane, so two bonded atoms may be printed a cell apart. The minima and saddles are r²SCAN+rVV10's.", "the path's start": "O100 6.17 7.80 16.96; O103 4.91 5.34 18.55; Hf105 6.28 6.59 18.89; N107 7.03 5.75 20.62; N116 8.06 6.13 17.71; C117 9.02 7.09 18.27; C124 4.96 8.13 21.20; N125 5.58 8.34 19.90; C126 6.28 9.62 19.88; H127 4.43 7.18 21.22; H128 5.70 8.11 22.01; H129 4.24 8.93 21.43; H130 6.85 9.75 18.96; H131 5.57 10.47 19.94; H132 6.97 9.73 20.73; O133 3.24 8.70 18.71; H134 4.18 8.59 19.13; H135 2.62 8.79 19.44", "the saddle": "O100 6.17 7.81 16.98; O103 4.94 5.32 18.55; Hf105 6.28 6.59 18.87; N107 7.03 5.85 20.64; N116 8.06 6.13 17.71; C117 9.02 7.10 18.27; C124 4.84 8.09 21.17; N125 5.45 8.37 19.87; C126 6.17 9.64 19.92; H127 4.30 7.14 21.13; H128 5.59 8.02 21.96; H129 4.13 8.88 21.44; H130 6.70 9.83 18.98; H131 5.48 10.48 20.08; H132 6.91 9.66 20.73; O133 3.34 8.67 18.55; H134 4.37 8.57 19.15; H135 2.62 8.78 19.17", "the path's end": "O100 6.07 7.90 16.78; O103 5.05 5.33 18.45; Hf105 6.03 6.92 18.81; N107 6.59 6.43 20.74; N116 7.88 6.17 17.73; C117 9.05 6.87 18.28; C124 6.16 9.76 20.73; N125 6.71 9.35 19.44; C126 7.99 10.03 19.21; H127 5.21 9.26 20.91; H128 6.85 9.49 21.53; H129 6.00 10.85 20.77; H130 8.33 9.86 18.19; H131 7.90 11.11 19.36; H132 8.75 9.64 19.89; O133 4.25 8.03 18.89; H134 6.06 9.70 18.74; H135 3.71 7.97 19.68"}, "notes_on_the_results": {"doubts": ["One of the potential's lowest adsorbed complexes reacted as DFT relaxed it, by this step or another, so there may be a way with no barrier, or a deeper well before the saddle.", "In the adsorbed complex, from which the barrier counts, the gas is bonded to Hf73 and not to the reacting site. It binds there by 0.87 eV in r²SCAN+rVV10, so much of that value may be its release, and not the reaction's own barrier."]}, "run_times": ["search for the lowest product with the learned potential PET-MAD and D3(BJ), 2 runs (135 to 142 atoms): 372 to 889 s each on 16 vCPUs (AMD EPYC, Intel Xeon).", "first guesses at the step's saddles with the learned potential PET-MAD and D3(BJ), 2 runs (135 to 142 atoms): 489 to 591 s each on 16 vCPUs (Intel Xeon).", "relaxations with a learned potential, and not DFT, 3 runs (125 to 135 atoms): 31 to 55 s each on one shared H100.", "checks of the proposed structures with the learned potential PET-MAD and D3(BJ), 3 runs (135 to 142 atoms): 106 to 899 s each on 8 vCPUs (AMD EPYC, Intel Xeon).", "r²SCAN+rVV10 relaxation in our DFT code, with the learned potential PET-MAD choosing the steps, 15 runs (105 to 135 atoms): 46 to 636 s each on 16 vCPUs (AMD EPYC, Intel Xeon).", "r²SCAN+rVV10 single point in our DFT code, with a search for lower electronic states, 19 runs (105 to 135 atoms): 98 to 455 s each on 16 vCPUs (AMD EPYC, Intel Xeon).", "r²SCAN+rVV10 relaxation of a molecule in our DFT code, with the learned potential PET-MAD choosing the steps (37 atoms): 97 s on 16 vCPUs (AMD EPYC).", "r²SCAN+rVV10 single point of a molecule in our DFT code, with a search for lower electronic states (37 atoms): 53 s on 16 vCPUs (AMD EPYC).", "relaxations with the learned potential PET-MAD and D3(BJ), 2 runs (125 to 132 atoms): 246 to 268 s each on 16 vCPUs (AMD EPYC, Intel Xeon).", "search for the step's paths with the learned potential PET-MAD and D3(BJ) (135 atoms): 8,809 s on 16 vCPUs (AMD EPYC).", "searches for saddles and their ends with a learned potential, and not DFT, 3 runs (135 atoms): 38 to 734 s each on one shared H100.", "turning groups about their bonds, with no energies: 3 s on 4 vCPUs (AMD EPYC).", "r²SCAN+rVV10 relaxation of a molecule in our DFT code, with the learned potential PET-MAD choosing the steps, 3 runs (3 to 10 atoms): 12 to 74 s each on 8 vCPUs (AMD EPYC, Intel Xeon).", "r²SCAN+rVV10 single point of a molecule in our DFT code, with a search for lower electronic states, 3 runs (3 to 10 atoms): 15 to 63 s each on 8 vCPUs (AMD EPYC, Intel Xeon).", "r²SCAN+rVV10 search for saddles and their ends in our DFT code, with the learned potential PET-MAD choosing the steps (135 atoms): 2,411 s on 16 vCPUs (Intel Xeon).", "rev-vdW-DF2 single point of a molecule in our DFT code, with a search for lower electronic states, 2 runs (3 to 10 atoms): 11 to 19 s each on 8 vCPUs (AMD EPYC, Intel Xeon).", "RPBE single point of a molecule in our DFT code, with a search for lower electronic states, 2 runs (3 to 10 atoms): 6 to 9 s each on 8 vCPUs (AMD EPYC, Intel Xeon).", "HSE06-D3(BJ) single point of a molecule in our DFT code, with a search for lower electronic states, 2 runs (3 to 10 atoms): 12 to 22 s each on 8 vCPUs (AMD EPYC, Intel Xeon).", "ωB97M-V single point of a molecule in our DFT code, with a search for lower electronic states, 2 runs (3 to 10 atoms): 34 to 70 s each on 8 vCPUs (AMD EPYC, Intel Xeon).", "rev-vdW-DF2 single point in our DFT code, with a search for lower electronic states (132 atoms): 100 s on 16 vCPUs (Intel Xeon).", "RPBE single point in our DFT code, with a search for lower electronic states (132 atoms): 89 s on 16 vCPUs (Intel Xeon).", "HSE06-D3(BJ) single point in our DFT code, with a search for lower electronic states (132 atoms): 21 s on one H100.", "ωB97M-V single point in our DFT code, with a search for lower electronic states (132 atoms): 45 s on one H100.", "rev-vdW-DF2 single points on 5 structures in our DFT code, with a search for lower electronic states (135 atoms): 366 s on 16 vCPUs (AMD EPYC).", "RPBE single points on 5 structures in our DFT code, with a search for lower electronic states (135 atoms): 249 s on 16 vCPUs (AMD EPYC).", "HSE06-D3(BJ) single points on 5 structures in our DFT code, with a search for lower electronic states (135 atoms): 128 s on one H100.", "ωB97M-V single points on 5 structures in our DFT code, with a search for lower electronic states (135 atoms): 230 s on one H100.", "r²SCAN+rVV10 force constants by finite differences in our DFT code, 6 runs (125 to 135 atoms): 841 to 1,723 s each on 16 vCPUs (AMD EPYC, Intel Xeon).", "r²SCAN+rVV10 force constants by finite differences in our DFT code, 2 runs (3 to 10 atoms): 35 to 214 s each on 8 vCPUs (AMD EPYC, Intel Xeon)."]}